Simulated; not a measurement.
{"film": "amorphous In–Ga oxide (In:Ga = 3:1)", "defect": "one F in place of an O", "series": "F atoms in place of O in amorphous In–Ga oxide (In:Ga = 3:1), from site to site", "method": "Plane-wave PAW DFT in our DFT code, at the one k-point (¼, ¼, ¼) and at the film's own fixed lattice. r²SCAN found the structures, with the middle of a smooth cutoff at 330 eV in the searches and then at 540 eV. HSE06, DD-PBE0 and HISS are single points at those structures, at 510 eV. DD-PBE0 has 1/ε∞ = 0.255 of exact exchange, by the film's calculated ε∞, and HISS is a double range-separated hybrid. An even number of electrons was relaxed without spin, and then tested for a lower magnetic state in r²SCAN, but not in the hybrids. \"HSE06, relaxed\" is no single point, but has each structure converged again in HSE06. At each charge DFT relaxed starting structures about the site. Where a first round of those gave a form of the wanted sort, with an even number of electrons, a learned potential proposed more. The lowest form of that sort was taken, which needn't be the lowest in the cell. Where hops were searched, it then settled, step by step, into any lower minimum that it reaches with its charge kept, either over less than 0.2 eV or, if that minimum is no hop away, by a way no higher than its lowest hop. The film wasn't annealed about it. At +1 it's the ion F⁻ at the chosen O's site, or within 2.5 Å of it. At −1, r²SCAN searched for a form that traps two further electrons on metals, of which one lies within 4.2 Å of that site or of the ion. Where there is none, or the level (+1/−1) lies over the conduction edge, it's a shallow donor as far as this search shows, and any such trap is at most metastable. Its starts had the ion at or beside its site, so that form and level are for an ion that has had no time to diffuse away. Parting into a neutral vacancy and a distant ion is often lower, and is estimated apart, where both were calculated. That adds the vacancy's formation energy to that of the added ion that is its cell's lowest in r²SCAN, with no interaction or barrier. Charge 0 wasn't searched, since all three traps of one electron that we tested gave it to the band in a larger cell. A formation energy has the Fermi level at the same method's conduction edge, counts F from ½F₂ and O from ½O₂ at rest, and has Kumagai and Oba's correction for a charge's images. A level (q/q′) is the Fermi level at which those charges' lowest forms tie. Unless they say otherwise, levels are counted from the same method's conduction edge in the perfect cell, with its atoms at rest, so a positive one is in the band. The valence edge is that cell's highest filled level, and a level under it means that the holes would rather be in the band. Two charges' forms may lie at different places, and what is calculated from both then includes the energy of that move. The edges are from a 2×2×2 mesh through Γ. Electrons that spread over more than a quarter of the atoms are the band's, and give no value. Atoms' charges and spins, lengths and harmonic wavenumbers are r²SCAN's, the last with all but the defect's own atoms held. A free energy adds the ideal gases, those atoms' modes and an O₂'s spin states, less the chosen O's three modes for each O of the film that those atoms include or replace, and no other change in the film's vibrations or edges. To see whether the glass itself had relaxed, each of r²SCAN's forms was undone and relaxed, which can miss a gain. A form one hop away wasn't, and may include one. It's the end of a hop that was recorded, and others may end lower. In, Ga and Zn count as bonded to O, F or N within 2.65, 2.35 and 2.5 Å, and to Cl within 0.35 more. Two anions are bonded within 2.1 Å, or 2.3 with Cl. A metal's count of O leaves out an added O₂. Its bond to O is broken or made if it passes that length by 0.15 Å on both sides. Coordinates are in Å from the middle of the defect's anions, or from the O that has most of a lone hole, as are a form's distances to the chosen site and to other forms. The film's change leaves out any atom that is added or taken out, with its bonds.", "film's_making": "The film is modelled by 8 cubic, periodic and stoichiometric cells of 180 atoms, with no surface and no hydrogen of their own. A learned potential cooled each from a melt, at 10 K/ps from 1,900 to 700 K, at no pressure. r²SCAN relaxed the cells to zero pressure, though a cube keeps a shear stress of about 1 GPa, and aged them: it put a vacancy (neutral, and +2) or a proton at each O, or a hydride beside each metal atom, relaxed, undid that and relaxed again, and kept any form that was over 0.04 eV lower with no O–O or metal–metal bond. A wider search can still find lower ones. A sputtered or ALD film isn't made so, and its structure may differ.", "known_errors": "At 30 sites of ten such defects in three compositions, r²SCAN's search was repeated with up to twice the starts and other random shakes. Of their 55 forms, 51 kept their energy within 0.05 eV. The other four differed by 0.3 to 0.5 eV (20 to 35% of r²SCAN's mean gap), two each way, so a search can miss a lower form. The two that fell were among the five traps beside F or Cl, so the level (+1/−1) may well be too high, there by 0.15 eV. In cells four times as large, relaxed again in r²SCAN at the lower cutoff and with no new search, 55 formation energies moved by 0.13 eV, and 39 levels by 0.12 (root mean squares; both about 9% of that gap). Those of charged added O, of two holes and of two trapped electrons moved by up to 0.5. At the same structures, 16 r²SCAN levels differed in VASP by 0.04 eV, and 47 formation energies by 0.08 (root mean squares; 3 and 6% of that gap). From each method's conduction edge, 27 two-electron levels of added O, and of N, F or Cl in an O's place, lay on average 0.60 eV higher in r²SCAN than in the RPA with G₀W₀'s edge, and 0.42 higher in HSE06 (20 and 14% of G₀W₀'s gap). DD-PBE0's and HISS's differed from the RPA's by 2 and 4% of it (root mean squares).", "lab_check": "No energy or level of this defect in an amorphous film was compared with a measurement, so those and their trends with composition are unchecked. In crystals, the enthalpies of making ZnF₂ and GaF₃ from their metals' oxides and F₂, with O₂ given off, were compared with measured ones, at 298 K and with r²SCAN's harmonic modes. HSE06's were 2.5% off (0.05 eV for each F; a root mean square), within our bar of 0.2 eV, r²SCAN's and DD-PBE0's 3%, and HISS's 6%. In crystalline In₂O₃ and ZnO, r²SCAN's search found no form that traps further electrons. That agrees with measured films of In₂O₃ and (Mg,Zn)O, in which F is a shallow donor, though most of their F gives no carrier. HSE06's gap of amorphous InGaZnO₄ is 21% under measured ones, and DD-PBE0's and HISS's are 8 to 9% over.", "cell": {"atoms": "In54 Ga18 O108", "side_Å": 13.36, "film's_density_g/cm³": 6.51}, "site": "cell 2, site 144 (In3Ga), an O that was chosen at random, apart from its cell's others", "that_O_in_the_perfect_film": {"its_metals_(and_how_many_O_each_has)": "Ga at 1.91 Å (4 O), In at 2.20 Å (6 O), In at 2.21 Å (6 O), In at 2.33 Å (6 O)", "Bader_charge_e": -1.32, "electron's_potential_energy_over_the_mean_at_O_eV": -0.38, "atoms_within_3.5_Å_of_it_xyz": "O 0.00 0.00 0.00; Ga 1.25 0.94 -1.11; In -1.27 -1.71 -0.56; In 1.64 -1.25 0.80; In -0.84 2.04 0.77; O 2.73 0.41 -0.12; O 0.89 2.65 -0.59; O 0.25 -2.78 0.86; O -1.66 2.14 -1.16; O -2.28 -1.53 1.53; O 1.14 0.65 -2.86; O 2.23 -1.84 -1.35; O 0.41 2.03 2.43; O -2.95 -0.51 -1.21; O 0.67 -0.93 3.07; O -0.69 -2.08 -2.63"}, "cell's_gap_eV": {"r²SCAN": 1.31, "HSE06": 2.28, "DD-PBE0": 3.02, "HISS": 3.21, "HSE06, relaxed": 2.39}, "calculated_static_permittivity_in_the_correction": 15.0, "charges": [{"charge": "+1", "starting_structures": "26", "it_is": "a fluoride ion", "its_anions": [{"atom": "F", "its_metals_(and_how_many_O_each_has)": "In at 2.20 Å (4 O), In at 2.23 Å (5 O), In at 2.34 Å (5 O)", "Bader_charge_e": -0.8}], "from_the_chosen_site_Å": 0.24, "film's_change": {"furthest_move": "Ga by 1.29 Å", "move_over_0.5_Å": "1 Ga, 2 O and 1 In", "bonds_broken": "4 In–O", "bonds_made": "2 In–O and 3 Ga–O"}, "atoms_within_3.5_Å_xyz": "F 0.00 0.00 0.00; In 1.81 -1.21 0.34; In -0.58 2.08 0.56; In -1.23 -1.84 -0.75; O 0.30 -2.62 0.56; O -1.38 2.12 -1.37; O 2.95 0.46 -0.45; O -2.23 -1.59 1.34; O 1.21 2.74 -0.75; O 0.58 2.03 2.28; O -2.80 -0.48 -1.27; O 0.75 -0.93 2.97; O 1.33 0.73 -2.96; Ga 2.33 1.63 -1.75; O -2.55 1.77 1.26; O 2.43 -1.91 -1.59", "its_own_atoms'_wavenumbers_cm⁻¹": [380, 252, 160], "formation_energy_eV": {"r²SCAN": -1.13, "HSE06": -0.9, "DD-PBE0": -0.58, "HISS": -0.43, "HSE06, relaxed": -0.81}, "of_which_the_images'_correction_in_r²SCAN_eV": 0.08, "to_add_for_a_free_energy_eV": {"against": "1 bar of F₂ and 0.2 bar of O₂", "100 °C": -0.07}}, {"charge": "−1", "starting_structures": "40, of which 35 shared their charge with a band, or had no bond to hold it", "it_is": "a fluoride ion, with two electrons trapped near it", "its_anions": [{"atom": "F", "its_metals_(and_how_many_O_each_has)": "In at 2.10 Å (5 O), In at 2.18 Å (3 O)", "Bader_charge_e": -0.81}], "trapped_electrons": {"of_the_highest_filled_level": "In with 4 O has 24% (and gains 0.73 e), In with 3 O has 12% (and gains 0.27 e)", "closest_of_those_metals": "In–In at 2.76 Å, against 3.24 in the perfect film"}, "from_the_chosen_site_Å": 1.12, "film's_change": {"furthest_move": "Ga by 1.25 Å", "move_over_0.5_Å": "3 Ga, 2 In and 3 O", "bonds_broken": "4 In–O and 1 Ga–O", "bonds_made": "1 In–O and 2 Ga–O"}, "atoms_within_3.5_Å_xyz": "F 0.00 0.00 0.00; In -0.70 1.97 -0.26; In 1.26 -1.40 -1.09; O 0.32 2.10 1.55; Ga 0.07 0.67 2.68; O 0.61 -1.07 2.48; O -2.22 -1.81 0.44; In -1.29 -2.01 -1.95; O 2.75 0.18 -1.39; O 0.92 -2.96 0.21; In -0.64 -2.52 1.72; O -2.70 1.62 0.30; O -1.36 1.79 -2.25; O 1.13 2.57 -1.64; O -1.79 0.65 2.74; In -3.16 -0.19 1.28", "its_own_atoms'_wavenumbers_cm⁻¹": [427, 216, 150], "trapped_electrons'_Kohn–Sham_level_from_the_conduction_edge_eV": {"r²SCAN": -0.01, "HSE06": -0.47, "DD-PBE0": -1.14, "HISS": -0.89, "HSE06, relaxed": -0.81}, "formation_energy_eV": {"r²SCAN": 0.93, "HSE06": 0.72, "DD-PBE0": 0.41, "HISS": 0.47, "HSE06, relaxed": 0.62}, "of_which_the_images'_correction_in_r²SCAN_eV": 0.09, "to_add_for_a_free_energy_eV": {"against": "1 bar of F₂ and 0.2 bar of O₂"}}], "between_the_charges'_forms_in_r²SCAN_Å": {"+1 and −1": 0.9}, "levels_from_the_conduction_edge_eV": {"(+1/−1)": {"r²SCAN": 1.03, "HSE06": 0.81, "DD-PBE0": 0.49, "HISS": 0.45, "HSE06, relaxed": 0.72}}, "stablest_of_these_charges_at_the_conduction_edge,_before_any_hop": {"r²SCAN": "+1", "HSE06": "+1", "DD-PBE0": "+1", "HISS": "+1", "HSE06, relaxed": "+1"}, "those_methods_agree_on_it": true, "formation_energy_of_this_site's_bare_vacancy,_before_any_settling_elsewhere,_by_charge_eV": {"+2": {"r²SCAN": 2.73, "HSE06": 2.9, "DD-PBE0": 3.58, "HISS": 4.13, "HSE06, relaxed": 3.06}, "0": {"r²SCAN": 3.86, "HSE06": 3.86, "DD-PBE0": 3.91, "HISS": 4.63, "HSE06, relaxed": 3.86}}, "energy_of_filling_it_from_½F₂,_with_electrons_at_the_conduction_edge_eV": {"from charge 0 to +1": {"r²SCAN": -4.99, "HSE06": -4.76, "DD-PBE0": -4.48, "HISS": -5.06, "HSE06, relaxed": -4.67}, "from charge +2 to +1": {"r²SCAN": -3.86, "HSE06": -3.8, "DD-PBE0": -4.15, "HISS": -4.56, "HSE06, relaxed": -3.87}}, "if_it_parts_into_that_vacancy_and_a_distant_ion": {"added_ions_compared_in_this_cell": 2, "formation_energy_of_the_lowest_at_−1_eV": {"r²SCAN": -2.8, "HSE06": -2.73, "DD-PBE0": -3.09, "HISS": -3.53, "HSE06, relaxed": -2.76}, "its_sum_with_the_neutral_vacancy's_eV": {"r²SCAN": 1.06, "HSE06": 1.13, "DD-PBE0": 0.82, "HISS": 1.1, "HSE06, relaxed": 1.1}, "that_sum_over_the_searched_form_at_−1_eV": {"r²SCAN": 0.13, "HSE06": 0.41, "DD-PBE0": 0.41, "HISS": 0.62, "HSE06, relaxed": 0.48}, "level_(+1/−1)_with_that_sum,_from_the_conduction_edge_eV": {"r²SCAN": 1.1, "HSE06": 1.01, "DD-PBE0": 0.7, "HISS": 0.76, "HSE06, relaxed": 0.95}, "note": "The bare vacancy is shallow in r²SCAN, so the band may take its electrons."}, "notes": ["At charge +1, this is the form into which it settled while its hops were searched, 0.02 eV under the first search's lowest in r²SCAN. ", "At charge +1, the film doesn't go back once the defect is undone, but in r²SCAN stays 0.50 eV over where it began.", "At charge −1, in r²SCAN, the highest filled level lies over the conduction edge or within 0.3 eV of it, so in a larger cell the band may take its electrons.", "In r²SCAN, HSE06, DD-PBE0, HISS and relaxed HSE06 it's a shallow donor here, unless the ion can leave its site behind, and this form at −1 is at most metastable."], "note_on_the_runs": "A run of rough relaxations has up to four, with the time of all and the steps of the longest.", "run_times": ["rough r²SCAN relaxations of a search, in our DFT code, 41 runs (180 atoms): 124 to 3,962 s each on 4 vCPUs (AMD EPYC, Intel Xeon).", "relaxations with a learned potential, and not DFT (180 atoms): 8 s on one shared H100.", "r²SCAN relaxation and single point, in our DFT code, 5 runs (180 atoms): 233 to 491 s each on 8 vCPUs (AMD EPYC, Intel Xeon).", "single points in HSE06, DD-PBE0, HISS, with the search for lower states, in our DFT code, 3 runs (180 atoms): 42 to 59 s each on one H100.", "HSE06 relaxation and single point, in our DFT code, 3 runs (180 atoms): 25 to 34 s each on one H100.", "r²SCAN force constants by finite differences, in our DFT code, 4 runs (180 atoms): 202 to 690 s each on 8 vCPUs (AMD EPYC, Intel Xeon).", "the molecule F₂ in each method, with its modes, in our DFT code (2 atoms): 210 s on 8 vCPUs (AMD EPYC 9755).", "the molecule O₂ in each method, in our DFT code (2 atoms): 43 s on one H200.", "rough r²SCAN relaxations of a search, in our DFT code (180 atoms): 44 s on 8 vCPUs (AMD EPYC).", "single points in HSE06, DD-PBE0, HISS, with the search for lower states, in our DFT code (180 atoms): 1,654 s on 16 vCPUs (Intel Xeon).", "HSE06 relaxation and single point, in our DFT code (180 atoms): 451 s on 16 vCPUs (AMD EPYC).", "single points in r²SCAN, HSE06, DD-PBE0, HISS, with the search for lower states, in our DFT code (180 atoms): 11,593 s on 32 vCPUs (Intel Xeon).", "single points in HSE06, with the search for lower states, in our DFT code (180 atoms): 43 s on one H100."]}